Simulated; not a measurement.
{"material": "amorphous Ge₂₆Te₄₀Se₃₄", "family": "selector and phase-change alloys", "design": {"base": "Te", "second": "Ge", "second_percent": 26, "third": "Se", "third_percent": 34, "fourth": null, "fourth_percent": 0}, "nominal_atomic_percent": {"Ge": 26.0, "Se": 34.0, "Te": 40.0}, "method": "One cell of this glass, which learned potentials quenched from the melt and DFT then relaxed. One cell's values scatter about the glass's. The melts were cooled under a load, which was chosen to bring six trial glasses near their measured densities. So fast a quench leaves more disorder than a real glass has, and the composition may really crystallise or unmix. VASP then calculated the cells in r²SCAN+rVV10 at one k-point, without spin. A cell counts as relaxed if no force is over 0.15 eV/Å. A learned potential proposes how the ions follow a strain or a field, and directions in which it slides are pinned. That can leave one cell's modulus a fifth too high. The moduli are Voigt's averages, an upper bound. Neighbours are counted within 0.4 Å of the sum of their covalent radii but not across four-membered rings, and their means are over the atoms. The mean bond length averages each kind of bond's median. The formation energy is from the elements' crystals and molecules, whose runs had their own cutoff and k-meshes, with no correction. The electrons' responses are plain r²SCAN's. The spectrum is of independent electrons on a finer mesh, with the empty bands raised by HSE06's shift. Tauc's line is fitted where α is 100,000 to 400,000 per cm. The index is at 1550 nm, from that spectrum alone. The index leaves out the defects' absorption, below the Tauc gap or under 0.25 eV in r²SCAN. A nearly gapless cell's index can be a fifth from the others'.", "check_against_measurements": {"summary": "Against measurements on chalcogenide films and glasses, this method's mean error, and its root-mean-square error in a change, were: density 3% low and 4% (32 cases, and 1 with no value); Young's modulus 14% low and 20% (32 cases); index 7% high and 11% (18 cases); dielectric constant κ 4% high and 24% (8 cases, and 2 with no value); Tauc gap 22% low and 29% (27 cases). Over amorphous materials of all sorts, they were 1% high and 2% for 50 bond lengths, and 1% high and 13% for 53 coordination numbers. Between like materials the Tauc gap did no better than predicting no change. There were too few cases to judge dielectric constant κ. No formation energy or thermal conductivity was compared.", "properties": {"density": {"bar": "met", "least_change_taken_as_resolved": "10%"}, "Young's modulus": {"bar": "missed, with an error in a change of 20%, against a bar of 13% and 44% for predicting no change", "least_change_taken_as_resolved": "22%"}, "refractive index": {"bar": "missed, with an error in a change of 11%, against a bar of 3.5% and 22% for predicting no change", "least_change_taken_as_resolved": "13%"}, "mean bond length": {"bar": "missed, with an error in a change of 2.7% among films, against a bar of 2% and 22% for predicting no change", "least_change_taken_as_resolved": "4%"}, "mean coordination number": {"bar": "missed, with an error in a change of 13% (15% among films), against a bar of 10% and 69% for predicting no change", "least_change_taken_as_resolved": "17%"}}, "failed": {"Tauc gap, between like materials": "an error in a change of 29%, against a bar of 9% and 24% for predicting no change"}}, "atoms_in_the_cell": {"Ge": 26, "Se": 34, "Te": 40}, "density_g_per_cm3": 4.852, "youngs_modulus_gpa": 18.216, "mean_coordination": 2.5, "mean_bond_length_angstrom": 2.526, "formation_energy_ev_per_atom": -0.074, "static_dielectric_constant": 13.603, "refractive_index": 3.112, "tauc_gap_ev": 1.07, "bulk_modulus_gpa": 13.868, "shear_modulus_gpa": 7.11, "electronic_dielectric_constant": 8.989, "hse06_gap_between_levels_at_gamma_ev": 1.302, "failures": [], "structure_from_the_learned_potential": {"cubic_cell_side_angstrom": 14.823, "positions_angstrom": {"Ge": [[5.594, 0.631, 4.014], [12.926, 6.935, 1.297], [11.444, 0.069, 6.097], [3.656, 9.153, 5.926], [2.031, 12.608, 9.747], [4.108, 6.784, 2.939], [1.541, 6.331, 0.53], [13.629, 0.675, 3.456], [3.52, 4.503, 8.634], [3.412, 11.328, 13.472], [14.814, 4.518, 13.248], [0.468, 0.018, 0.306], [8.933, 2.695, 11.091], [10.361, 8.968, 14.761], [8.487, 14.625, 1.677], [9.133, 12.01, 0.248], [0.86, 7.109, 7.978], [0.762, 0.683, 11.529], [3.973, 13.864, 1.26], [4.172, 8.786, 0.101], [10.84, 7.273, 7.265], [13.782, 13.864, 12.06], [12.515, 2.473, 11.645], [7.582, 3.359, 14.406], [4.192, 11.878, 4.355], [5.511, 4.444, 11.4]], "Se": [[3.771, 13.661, 13.724], [2.298, 10.219, 0.432], [11.991, 0.421, 12.766], [0.62, 4.115, 1.004], [1.832, 7.427, 2.583], [5.04, 1.128, 1.746], [7.251, 13.431, 0.029], [9.565, 9.21, 12.514], [10.961, 2.93, 9.897], [14.61, 2.587, 10.487], [2.244, 10.49, 4.496], [14.407, 7.102, 14.177], [4.729, 4.678, 1.966], [13.441, 1.211, 1.16], [1.44, 1.624, 13.625], [3.946, 14.137, 5.182], [5.466, 10.112, 13.451], [5.491, 8.476, 2.045], [10.697, 6.676, 0.422], [5.177, 12.052, 2.217], [2.711, 0.02, 10.351], [8.854, 4.456, 12.698], [5.619, 10.536, 5.71], [10.484, 13.31, 1.671], [12.43, 4.125, 13.311], [8.608, 9.905, 1.236], [14.691, 12.851, 14.013], [11.4, 1.284, 4.043], [3.531, 12.084, 7.989], [3.21, 3.71, 10.845], [1.541, 4.899, 7.407], [8.696, 0.463, 11.92], [7.805, 14.538, 3.969], [1.791, 14.193, 2.171]], "Te": [[12.898, 1.262, 7.867], [4.497, 6.712, 5.451], [0.558, 0.751, 6.837], [12.346, 8.007, 10.975], [8.568, 7.982, 6.139], [12.499, 9.253, 7.057], [14.161, 12.971, 3.918], [12.448, 10.481, 0.176], [9.178, 14.777, 7.415], [8.831, 12.149, 6.702], [3.406, 6.677, 13.587], [6.9, 2.812, 9.417], [10.187, 6.756, 9.741], [14.362, 7.648, 5.777], [9.365, 7.188, 3.664], [6.4, 11.93, 10.667], [0.55, 2.297, 4.574], [11.9, 12.419, 5.439], [9.728, 3.735, 6.168], [12.068, 5.254, 6.095], [6.204, 0.32, 11.394], [8.61, 4.543, 3.658], [10.088, 11.711, 12.609], [14.662, 12.52, 8.372], [2.585, 9.075, 8.328], [6.911, 5.548, 0.908], [7.273, 9.587, 9.474], [5.177, 6.505, 8.948], [1.833, 10.739, 11.527], [12.992, 11.96, 10.483], [9.445, 2.009, 0.751], [7.516, 5.165, 7.899], [5.577, 13.522, 8.562], [14.422, 6.403, 10.18], [9.762, 10.632, 8.817], [5.395, 2.403, 13.387], [5.772, 2.907, 5.349], [13.128, 9.195, 2.542], [13.598, 4.86, 2.729], [4.145, 2.196, 7.486]]}}, "structure_relaxed_by_dft": {"cubic_cell_side_angstrom": 14.906, "positions_angstrom": {"Ge": [[5.526, 0.56, 3.917], [12.942, 6.864, 1.205], [11.519, 0.033, 6.098], [4.095, 9.273, 5.872], [2.08, 12.547, 9.641], [4.058, 6.888, 2.917], [1.462, 6.253, 0.533], [13.759, 0.616, 3.455], [3.374, 4.301, 8.623], [3.436, 11.346, 13.423], [14.836, 4.749, 12.665], [0.47, 14.808, 0.237], [8.991, 2.927, 11.189], [10.357, 9.061, 14.895], [8.497, 14.808, 1.63], [9.15, 12.153, 0.261], [1.046, 6.975, 8.927], [0.77, 0.55, 11.566], [3.964, 13.907, 1.082], [4.115, 8.79, 0.033], [10.868, 7.459, 7.511], [13.858, 13.847, 12.05], [12.551, 2.396, 11.734], [7.552, 3.543, 14.527], [4.297, 11.913, 4.162], [5.449, 4.523, 11.452]], "Se": [[3.827, 13.683, 13.622], [2.27, 10.274, 0.3], [12.018, 0.293, 12.743], [0.687, 4.051, 1.093], [1.782, 7.544, 2.481], [4.973, 1.107, 1.646], [7.32, 13.632, 14.827], [9.585, 9.393, 12.628], [11.034, 3.014, 9.99], [14.677, 2.497, 10.583], [2.441, 10.462, 4.597], [14.445, 7.104, 14.221], [4.714, 4.795, 1.919], [13.576, 1.137, 1.141], [1.483, 1.468, 13.654], [3.932, 14.096, 5.071], [5.452, 10.052, 13.436], [5.42, 8.588, 2.001], [10.66, 6.738, 0.402], [5.192, 12.109, 1.997], [2.684, 14.794, 10.282], [8.831, 4.674, 12.838], [5.971, 10.64, 5.262], [10.495, 13.481, 1.678], [12.62, 3.987, 13.44], [8.59, 10.05, 1.26], [14.715, 12.827, 14.024], [11.541, 1.292, 4.045], [3.714, 12.048, 8.001], [3.263, 3.515, 10.877], [1.261, 4.779, 7.751], [8.662, 0.736, 12.063], [7.74, 14.556, 3.879], [1.793, 13.999, 2.043]], "Te": [[13.032, 1.233, 7.822], [4.433, 6.728, 5.467], [0.667, 0.855, 6.854], [12.061, 7.748, 11.355], [8.722, 8.273, 6.166], [12.609, 9.387, 7.561], [14.257, 13.03, 4.007], [12.498, 10.511, 0.277], [9.274, 0.012, 7.488], [9.004, 12.257, 6.89], [3.316, 6.645, 13.658], [7.035, 3.018, 9.404], [9.917, 6.762, 9.88], [14.604, 7.688, 6.652], [9.502, 7.327, 3.725], [6.404, 11.962, 10.818], [0.641, 2.247, 4.502], [11.905, 12.455, 5.461], [9.819, 3.989, 6.298], [12.234, 5.542, 6.344], [6.199, 0.574, 11.372], [8.624, 4.715, 3.766], [10.267, 11.849, 12.793], [14.763, 12.515, 8.314], [3.624, 9.499, 8.43], [7.007, 5.652, 1.135], [7.106, 9.803, 9.313], [4.883, 6.407, 8.905], [1.877, 10.714, 11.458], [13.154, 11.9, 10.462], [9.417, 2.162, 0.799], [7.583, 5.311, 7.794], [6.232, 14.046, 8.984], [13.801, 5.855, 10.294], [9.76, 10.728, 9.08], [5.288, 2.742, 13.627], [5.749, 2.805, 5.295], [13.161, 9.07, 2.55], [13.766, 4.86, 2.7], [4.246, 2.043, 7.512]]}}, "run_times": ["melt and quench on a learned NEP in LAMMPS, and an anneal on PET-MAD-S 1.6, 6 runs (100 atoms): 653 to 750 s each on 4 vCPUs (Intel Xeon).", "r²SCAN+rVV10 relaxation in VASP, 6 runs (100 atoms): 581 to 1,576 s each on 16 vCPUs (AMD EPYC, Intel Xeon).", "r²SCAN response to a field in VASP, 2 runs (100 atoms): 2,668 to 3,397 s each on 16 vCPUs (AMD EPYC).", "r²SCAN+rVV10 force constants in VASP, 2 runs (100 atoms): 754 to 819 s each on 16 vCPUs (AMD EPYC).", "r²SCAN+rVV10 elastic constants in VASP, 6 runs (100 atoms): 766 to 2,098 s each on 16 vCPUs (AMD EPYC, Intel Xeon).", "HSE06 levels in VASP, 4 runs (100 atoms): 221 to 1,354 s each on 16 vCPUs (AMD EPYC).", "r²SCAN optical spectrum in VASP, 4 runs (100 atoms): 462 to 863 s each on 16 vCPUs (AMD EPYC, Intel Xeon).", "r²SCAN response to a field in VASP, with no result, 2 runs: 526 to 8,343 s each on 16 vCPUs (AMD EPYC)."]}